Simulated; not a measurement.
{"formula": "Ni3P2S8", "space_group": "P-3m1", "property": "Bader charges", "method": {"name": "r²SCAN+rVV10, with Bader's analysis of the density", "program": "our DFT code", "known_error": "In our tests on over 100 crystals, our DFT code's and VASP's mean charges of an element differed by 0.01 e in the median, and by about 0.3 e at most, in perchlorates, where our DFT code's match a calculation with all the electrons."}, "notes": ["Sites are numbered by element in the order of the structure's list, and are given only where an element's atoms differ by 0.05 e or more.", "A Bader charge is not an oxidation state: in a salt it's usually smaller, and in an alloy it also counts how the atoms share the space.", "Our own script averages the atoms' charges, and gives any maximum of the density on a bond between two like atoms of a non-metal or metalloid to those atoms."], "caution": "The crystal's structure or ground state is in some doubt; see the notes after the results.", "values": {"mean_charges_e": {"Ni": 0.6, "P": 1.67, "S": -0.64}, "charges_of_unlike_sites_e": {"S1": -0.94, "S2": -0.54}, "mean_basin_volumes_Å3": {"Ni": 12.2, "P": 10.3, "S": 25.7}}, "structure": {"cell": {"a": 6.743, "c": 6.861}, "sites": [["Ni", "3e", 0.5, 0, 0], ["P", "2d", "1/3", "2/3", 0.3335], ["S", "2d", "1/3", "2/3", 0.6132], ["S", "6i", 0.1801, 0.8199, 0.1718]], "relaxed_in": "r²SCAN+rVV10", "starting_structure": "a calculated one from the Open Quantum Materials Database"}, "ground_state": {"method": "r²SCAN+rVV10", "program": "our DFT code", "energy_above_hull_meV_per_atom": 79, "magnetic_order": "none"}, "notes_on_the_results": {"notes": ["The basins leave out 3% of the cell, where the density is under 0.001 electrons per bohr³.", "The remaining notes are on the crystal's structure and ground state.", "At its size, the gap in r²SCAN+rVV10 is typically 20 to 40% too narrow, by our tests, and can be under half the real one."]}, "run_times": {"this_property": ["Our DFT code, r²SCAN+rVV10 single point with Bader charges (13 atoms, 144 k-points): 23 s on 4 vCPUs (AMD EPYC)."]}}